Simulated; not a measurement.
{"formula": "ZnNi2O4", "space_group": "I4_1/a", "property": "surface energy and work function", "of": {"face": "(1 0 1)", "terminations": ["Ni, with Zn at 0.59 Å beneath it as cut", "Zn, with 2 O at 0.59 Å beneath it as cut"]}, "method": {"name": "r²SCAN on a slab", "program": "dft", "known_error": "In our r²SCAN tests on four faces of Fe and Ni, work functions were 0.25 to 1.0 eV too low, and Fe's mean surface energy matched measurement; other magnets' are untested."}, "notes": ["The slab was started in the crystal's magnetic order, and no other was tried at the face.", "The surface stress is rough: in our test on one face of a metal, it went from 0.8 to 1.9 N/m with the mesh and the thickness.", "The moments are sizes, for each element's outermost atoms, however deep those lie. Each is within a sphere whose radius is about 0.4 of its atom's shortest bond, so a change in that bond at the face changes the value by that alone.", "The cut breaks 10.4 Ni–O (1.88 to 2.08 Å) and 6.9 Zn–O (1.95 Å) bonds per nm², for the two new faces together.", "The slab's two sides differ, so its energy and stress are their means, and any pair of numbers is in the order of the terminations.", "The slab's atoms weren't shaken in DFT, so any distortion that orders the orbitals at the face may have been missed. In our tests with a U on six faces whose ions have a choice of orbitals, shaking lowered two surface energies, by 12 and 23%.", "The slab is bare and stoichiometric. A learned potential (PET-OMat) chose its cut and starting positions, from which r²SCAN relaxed it, with its middle held. A reconstruction may have been missed, and no other thickness was tried.", "The remaining notes are on the crystal's structure and ground state.", "r²SCAN can choose the wrong magnetic order, or give one to a crystal that really has none."], "caution": "Some of these results are doubtful; see the notes after them.", "values": {"mean_surface_energy_J_per_m2": 1.6, "work_function_eV": [2.99, 6.09], "mean_tensile_surface_stress_averaged_over_directions_N_per_m": -0.8, "outer_atoms_move_out_from_slab_middle_A": [{"Ni": -0.08}, {"Zn": -0.59}], "moment_within_spheres_of_topmost_atoms_μB": [{"Ni": 1.43}, {"Ni": {"least": 0.08, "greatest": 0.84}}], "their_moment_within_spheres_in_the_crystal_μB": [{"Ni": 0.86}, {"Ni": 0.86}]}, "structure": {"origin_choice": 2, "cell": {"a": 5.843, "c": 8.01}, "sites": [["Zn", "4a", 0, 0.25, 0.125], ["Ni", "8d", 0, 0, 0.5], ["O", "16f", 0.0228, 0.0231, 0.7349]], "relaxed_in": "r²SCAN", "starting_structure": "a calculated one from the Materials Project", "slab": {"atoms": 42, "thickness_A": 14.2, "surface_cell": {"a": 5.75, "b": 5.75, "gamma": 61.0}}}, "ground_state": {"method": "r²SCAN", "program": "dft", "energy_above_hull_meV_per_atom": 0, "magnetic_order": "ferromagnetic"}, "notes_on_the_results": {"notes": ["In r²SCAN+U (U = 2.4 eV on Ni) the crystal has a gap of 0.19 eV. Here it's relaxed and cut without the U, which our slabs keep only for closed shells, or for magnets with a clear gap. The slab's d or f electrons may still have settled in other orbitals than the crystal's, which isn't checked directly.", "Another cut of this face gives 1.48 J/m².", "The remaining notes are on the crystal's structure and ground state.", "The gap depends on the magnetic order: on the k-points of the final runs in r²SCAN, an order with opposed spins at +5.5 meV per Ni has a gap about 0.4 eV wider than the given order's.", "Without a U, the gap in r²SCAN of a compound with moments on an open d shell can be several times too narrow."]}, "run_times": {"this_property": ["The learned potential PET-OMat, first guess at the structure, which DFT may not use (14 atoms): 10 s on 4 vCPUs (AMD EPYC).", "The learned potential PET-OMat, screening and relaxations of candidate slabs, 4 runs: from 95 s (at most 194 atoms, 1 face) to 4.6 min (at most 96 atoms, 12 faces) on 16 vCPUs (AMD EPYC), summing to 11 min.", "r²SCAN relaxation in a fixed cell, 6 runs (spin-polarised, cell with vacuum): from 2.1 min (42 atoms, 49 k-points, 6 steps) to 18 min (84 atoms, 28 k-points, 14 steps) on 16 vCPUs (AMD EPYC), summing to 37 min.", "r²SCAN single point, 12 runs (spin-polarised): from 79 s (14 atoms, 1,400 k-points) to 7.8 min (84 atoms, 50 k-points, cell with vacuum) on 16 vCPUs (AMD EPYC), summing to 41 min.", "r²SCAN single point with band energies (84 atoms, 49 k-points, bands at 16 k-points, spin-polarised, cell with vacuum): 6.5 min on 16 vCPUs (AMD EPYC).", "Together these used 26 vCPU-hours.", "These runs were for 6 cuts of its faces together."]}}